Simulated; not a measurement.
{"film": "amorphous Ta₂O₅", "guest": "Zn", "method": "Plane-wave PAW DFT in our DFT code, at Γ, in fixed periodic cells with one added atom of the guest. Many starts were proposed by a learned potential, and r²SCAN found every structure here, with a cutoff of 330 eV, coarse grids and a held total spin. Energies are single points at those structures, with a free spin and the program's search for lower electronic states, in r²SCAN, r²SCAN+rVV10 and PBEsol at 570 eV, and in HSE06 and DD-PBE0 at 510 eV. (The cutoffs are smooth, and the program's warnings quote their upper ends, 10% higher.) Another method may prefer another site, spin or path than r²SCAN's. DD-PBE0 is PBE0 with 1/ε∞ of exact exchange, here 0.23. A full shell with a wide gap was tested for a magnetic state only in r²SCAN. There is no spin–orbit coupling, and no thermal or zero-point term. A cell's highest filled and lowest empty Kohn–Sham levels are given where they lie at the guest, shifted for its images, which can put them outside the gap.", "cells": "The film is modelled by 6 periodic cells, with no surface, which were chosen from 8 for a low energy and a wide gap. First the learned potential PET-MAD-S 1.6 quenched them from the melt at a median rate of about 70 K/ps, with springs to keep hot anions from pairing. r²SCAN, in an earlier build of our DFT code, then aged each by keeping whichever of over 100 local disturbances lowered it, and r²SCAN+rVV10 relaxed it to zero stress. This record uses 3 of them.", "check_against_measurements": "We found no measured energy of solution or charge level to check these against. Ten ions' bonds in silica, two silicate glasses and As₂Se₃ were a mean of 3.7% from those in X-ray absorption, and mostly too long, which missed our mark of 3%. The measured ions have compensating charges nearby, which these lack, and six are in a glass of another composition.", "known_errors": "Cells scatter by a median 0.14 eV, and in 10 trials another seed's first search moved the stablest energy by a mean of 0.15 eV (each about 6% of a typical one), and at worst by 0.65 eV. In cells four times as large, 9 energies at charge +1 moved by a mean of 0.02 eV (about 1%), 16 at +2 by 0.10 eV (2%), and 10 at higher charges by 0.25 eV (5%), and at worst by 0.53 eV. About a tenth of charged sites have a potential that is centred away from the guest, and can be further off. VASP's r²SCAN, at the same structures, differed from 21 energies of solution by a mean of 0.04 eV (1.5%). A search twice as hard found a site over 0.1 eV lower for 16 of 81 charges, and ended that much higher for 3. Real films have rarer and deeper sites, and other defects, than a few small cells do, and their density may differ.", "film_alone": {"atoms_in_a_cell": {"O": 75, "Ta": 30}, "density_g_per_cm3": 7.82, "r²SCAN_permittivity_at_Γ_as_a_median_of_three_cells": {"static": 22.33, "optical": 4.35}, "gap_at_Γ_eV": {"r²SCAN": 3.74, "r²SCAN+rVV10": 3.73, "PBEsol": 3.27, "HSE06": 4.81, "DD-PBE0": 5.39}}, "definitions": "An energy of solution is that of moving one atom from its own crystal (hcp Zn, relaxed in each semilocal method on a dense mesh), or from the vacuum, to the lowest site found in a cell. Any electrons go to or from the middle of that method's gap. A real contact sets another Fermi level, and each eV higher adds the charge × 1 eV, so a negative energy needn't mean that the metal dissolves. A charge is the whole cell's, and needn't be the guest's oxidation state. Its images are corrected by Kumagai and Oba's scheme. Charges from 0 to +2 were tried. A learned potential relaxed over 100 starts in a cell, in its voids and its bonds, and at each charge r²SCAN relaxed the lowest few and some others. In cell 1 r²SCAN also started from low sites found there for Rh, Sn and Ge. In cell 2 r²SCAN also started from low sites found there for Ge, Rh and Pd. In cell 3 r²SCAN also started from low sites found there for W, Ir and Pd. The guest replaces no atom, so a slow reaction with the film could end lower. A charge has values only if r²SCAN leaves no loose electron, hole or spin in the film in at least half of the cells, though the film's own bonds may take up or give a pair of electrons. A level under 0 or over the gap lies in a band. Two of the film's atoms count as bonded up to 0.33 Å over their covalent radii's sum, unless both are Si, Ge, B or P and they share two or more N, O or C neighbours. A bond is listed as broken or made only if their distance also changes by over 0.5 Å, and a metal's contacts with metals, Si or Ge aren't listed.", "stablest_charge_at_mid-gap": {"r²SCAN": "+2", "r²SCAN+rVV10": "+2", "PBEsol": "+2", "HSE06": "+2", "DD-PBE0": "+2"}, "methods_agree_on": {"the_sign_from_its_crystal": true, "the_sign_from_the_free_atom": true}, "charges_with_no_value": {"0": "In r²SCAN an electron lies in the film, away from the guest, in most or all of the cells.", "+1": "In r²SCAN an electron lies in the film, away from the guest, in most or all of the cells."}, "run_times": ["the guest's starting places, by geometry alone, 3 runs: 7 to 8 s each on 4 vCPUs (Intel Xeon).", "relaxations with a learned potential, and not DFT, 18 runs (106 atoms): 6 to 25 s each on one shared H100.", "relaxations at each charge, in r²SCAN at the searches' cutoff, in our DFT code, 3 runs (106 atoms): 572 to 2,141 s each on 8 vCPUs (AMD EPYC, Intel Xeon).", "relaxations at each charge, in r²SCAN at the searches' cutoff, in our DFT code, 3 runs (106 atoms): 207 to 417 s each on 4 vCPUs (AMD EPYC 9755).", "single points in r²SCAN, then r²SCAN+rVV10, then PBEsol, with the search for lower states, in our DFT code, 6 runs (105 to 106 atoms): 105 to 507 s each on 8 vCPUs (AMD EPYC, Intel Xeon).", "single points in HSE06, then DD-PBE0, with the search for lower states, in our DFT code, 3 runs (105 atoms): 15 to 18 s each on one H200.", "relaxations of the film with the guest taken out, in r²SCAN at the searches' cutoff, in our DFT code, 3 runs (105 atoms): 86 to 290 s each on 4 vCPUs (AMD EPYC, Intel Xeon).", "single points in HSE06, then DD-PBE0, with the search for lower states, in our DFT code, 3 runs (106 atoms): 17 to 20 s each on one H100.", "the free atom in r²SCAN, in our DFT code (1 atoms): 19 s on 8 vCPUs (AMD EPYC).", "the free atom in r²SCAN+rVV10, in our DFT code (1 atoms): 18 s on 8 vCPUs (AMD EPYC).", "the free atom in PBEsol, in our DFT code (1 atoms): 8 s on 8 vCPUs (AMD EPYC).", "the free atom in HSE06, in our DFT code (1 atoms): 29 s on 8 vCPUs (AMD EPYC).", "the free atom in DD-PBE0, in our DFT code (1 atoms): 77 s on 8 vCPUs (Intel Xeon).", "the guest's own crystal, relaxed in r²SCAN, in our DFT code (2 atoms): 11 s on 8 vCPUs (AMD EPYC).", "the guest's own crystal, relaxed in r²SCAN+rVV10, in our DFT code (2 atoms): 12 s on 8 vCPUs (AMD EPYC).", "the guest's own crystal, relaxed in PBEsol, in our DFT code (2 atoms): 8 s on 8 vCPUs (AMD EPYC)."]}